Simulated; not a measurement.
{"formula": "AcSeS", "space_group": "P2_1/c", "property": "relaxed structure and formation energy", "method": {"name": "r²SCAN+rVV10", "program": "dft", "known_error": "On compounds with a large volume per atom in our tests, it missed measured formation enthalpies by 0.06 eV per atom and volumes by 1.7% on average."}, "notes": ["A learned potential took the relaxation's first steps, and DFT finished it. No distortion of lower symmetry was looked for, except any that an order of spins or orbitals brings, so the crystal may be unstable against one.", "The values with spin–orbit coupling rest on a further run, with no atom moved. All the others leave it out.", "The hull is built from a list of measured and predicted phases of these elements, in the same method. Most of those were relaxed by a learned potential and then loosely by DFT, which in a few left the potential's cell as it was.", "The formation energy is relative to fcc Ac, trigonal Se and orthorhombic S₈.", "Our list of phases has no other structure of this formula, so none was compared.", "Actinium has no stable isotope, so this crystal is radioactive."], "caution": "Some of these results are doubtful; see the notes after them.", "values": {"formation_energy_eV_per_atom": -2.163, "energy_above_hull_meV_per_atom": 0, "cohesive_energy_eV_per_atom": 5.37, "band_gap_eV": 0.42, "gap_is_direct": false, "least_direct_gap_eV": 1.49, "density_g_per_cm3": 7.05, "volume_Å3_per_atom": 26.53, "magnetic_order": "none", "formation_energy_with_spin_orbit_eV_per_atom": -2.158, "band_gap_with_spin_orbit_eV": 0.41, "least_direct_gap_with_spin_orbit_eV": 1.5, "dimensions_of_bonding": 3, "is_polar": false, "nearest_neighbours_Å": {"Se–Se": 2.48, "Ac–S": 3.01}, "neighbours": {"Ac": "5 S at 3.01 to 3.26 Å and 4 Se at 3.14 to 3.39 Å", "Se": "1 Se at 2.48 Å and 4 Ac at 3.14 to 3.39 Å", "S": "5 Ac at 3.01 to 3.26 Å"}, "lowest_mixture_of_other_formulas": [{"formula": "Ac4Se7S", "space_group": "P1", "share_of_atoms": 0.571, "formation_energy_eV_per_atom": -2.094, "structure_is_by_analogy": true}, {"formula": "AcS2", "space_group": "Pnma", "share_of_atoms": 0.429, "formation_energy_eV_per_atom": -2.207, "structure_is_by_analogy": true}], "energy_above_that_mixture_meV_per_atom": -21}, "structure": {"cell": {"a": 8.655, "b": 4.292, "c": 8.569, "beta": 89.97}, "sites": [["Ac", "4e", 0.215, 0.218, 0.3719], ["Se", "4e", 0.4983, 0.6738, 0.3845], ["S", "4e", 0.1341, 0.7409, 0.1254]], "relaxed_in": "r²SCAN+rVV10", "before_relaxation": {"source": "a guess, made by putting other elements into another crystal's structure, and relaxing or resizing it with learned potentials", "space_group": "P2_1/c", "cell": {"a": 8.702, "b": 4.31, "c": 8.606, "beta": 90.09}, "sites": [["Ac", "4e", 0.2117, 0.2273, 0.3728], ["Se", "4e", 0.4985, 0.6736, 0.3837], ["S", "4e", 0.1371, 0.7419, 0.1252]]}}, "notes_on_the_results": {"notes": ["With a gap as narrow as this crystal's, r²SCAN+rVV10 can put the wrong valley lowest, as it does in Ge.", "Through its 4 Se and 5 S, Ac shares faces with 4 Ac, edges with 8 Ac, and corners with 4 Ac.", "The relaxed crystal is itself among the listed phases, one built by analogy with a form of LaSeS.", "No moments survive from a start with parallel spins.", "The band gap is indirect, from the zone-boundary point k = (0.5, 0.5, 0.5) to Γ. The least direct gap lies at Γ. Here k is in the reciprocal axes of the conventional cell.", "In r²SCAN+rVV10, a gap as narrow as this crystal's is often half the real one, or less."]}, "run_times": {"relaxation_and_ground_state": ["The learned potential PET-MAD, first guess at the structure, which DFT may not use (12 atoms): 13 s on 4 vCPUs (AMD EPYC).", "r²SCAN+rVV10 single point, 2 runs (12 atoms): 43 s (40 k-points) and 1.8 min (36 k-points, spin-polarised) on 4 vCPUs (Intel Xeon).", "r²SCAN+rVV10 single point, 2 runs (12 atoms): 10 s (108 k-points) and 16 s (192 k-points) on 16 vCPUs (AMD EPYC).", "r²SCAN+rVV10 relaxation (12 atoms, 72 k-points, 8 steps): 1.8 min on 16 vCPUs (Intel Xeon).", "r²SCAN+rVV10 single point with band energies, 2 runs (12 atoms, 72 k-points): 19 s (bands at 20 k-points) and 37 s (bands at 147 k-points) on 16 vCPUs (Intel Xeon).", "r²SCAN+rVV10 single point with band energies, 4 runs (12 atoms, 72 k-points): from 39 s to 62 s (both of those: bands at 9 k-points) on 4 vCPUs (Intel Xeon), summing to 3.5 min.", "r²SCAN+rVV10+SOC single point with band energies (12 atoms, 40 k-points, bands at 14 k-points): 2.1 min on 16 vCPUs (Intel Xeon).", "Together these used 1.8 vCPU-hours."]}}